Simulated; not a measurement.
{"fragment": "CH2CHCHCH2", "formula": "C4H6", "face": "tetragonal MoSi₂(112)", "about": "Part of a network of reactions for the thermal atomic layer deposition of MoSi2 on itself. The slab was cut from the crystal at rev-vdW-DF2's lattice (a = 3.215, c = 7.867 Å), and is 8.3 Å thick, with its lowest 57% of atoms held and Si outermost. In rev-vdW-DF2 it had the lowest surface energy of 19 endings of 9 low-index faces that aren't polar, each in its smallest cell, at chemical potentials midway between those of the film's equilibria with its two neighbouring solids. In rev-vdW-DF2's tests of this slab with Cl, CO and an adatom, a finer k-mesh than the energies' moved an energy of adsorption by up to 0.02 eV (1.8%), a wider cell (where the site was the same) by 0.03 eV (2.3%), and more held layers by 0.09 eV (7.4%), where the percentages are of those energies' mean size. Its outer atoms shift off their symmetric places, in patterns that lie within 0.02 eV a cell of one another. The film is taken to be this form of the crystal, though it may grow in another, or be amorphous.", "method": "Plane-wave PAW DFT. rev-vdW-DF2 made the structures and vibrations, from starts that learned potentials proposed, and r²SCAN+rVV10, optB88-vdW and RPBE are single points on those structures. optB88-vdW is close kin to rev-vdW-DF2, so their agreement shows little, and RPBE has no dispersion, so it binds large fragments too weakly. A star marks what is adsorbed. Each fragment is alone in its cell on a clean face, where a film that grows is crowded and rough. Energies are electronic, with no zero-point energy unless they say so. The slab is Mo24Si60, with its lowest 48 atoms held, in a cell of 1.24 nm² by 25 Å, with a dipole correction. Its k-mesh is 2×2 shifted for structures and 3×3 for energies, which are extrapolated from a Gaussian smearing of 0.2 eV. Each energy had a search for lower electronic states. rev-vdW-DF2's also tested for a magnet, and the other methods have spin only where it found one. Free molecules and solids were relaxed in rev-vdW-DF2 too, in cells and meshes of their own, and each method has one cutoff for them and the slab. Atoms count as bonded within 1.22 times the sum of their covalent radii plus 0.1 Å, and hollows of different stacking aren't told apart. Wavenumbers are with the slab held still, so by the reduced mass the stretch of a bond to one of its atoms is too low, by up to about half where that atom is much the lighter.", "search": "The learned potential PET-MAD relaxed 112 starts, which were made by docking it at random sites. It then tried 64 changes to the lowest. Another learned potential relaxed 144 more starts. DFT relaxed 5 of the proposed structures.", "known_errors": ["Against 9 binding energies of H, O and small molecules on Ru, Rh and Ir, derived from measurements, the mean absolute error was 0.33 eV (29% of the mean size) in rev-vdW-DF2, 0.49 (43%) in r²SCAN+rVV10, 0.33 (29%) in optB88-vdW and 0.29 (25%) in RPBE. In rev-vdW-DF2, all of them were too strong. RPBE's error is mostly that of NH₃ and two alkanes, which it binds too weakly or not at all. In rev-vdW-DF2, 7 differences between them of over 0.2 eV (0.61 on average) were 25% off, and 100% had the right sign. So rev-vdW-DF2 missed our pass mark (0.2 eV and 25%, with differences under 50% off and 85% right in sign). Trends between faces are barely tested. No measured case had a halogen, a precursor or a large ligand, or was on Mo or a compound.", "A random 75 early fragments were searched again, about three times as hard and from another seed. In rev-vdW-DF2 that found a state over 0.1 eV lower (3% of a mean formation energy) in 6 of them, by at most 0.8 eV. The larger ones among them had had about 50 to 65 starts on PET-MAD, where later ones have 112."], "adsorption_energy_eV": {"reaction": "CH2CHCHCH2(g) → CH2CHCHCH2*", "rev-vdW-DF2": -2.27, "r²SCAN+rVV10": -2.48, "optB88-vdW": -2.27, "RPBE": -1.43, "range": "1.05 eV, 50% of their mean size (0.21 eV without RPBE)", "signs": "agree"}, "formation_energy_eV": {"reaction": "4 CH4(g) → CH2CHCHCH2* + 5 H2(g)", "rev-vdW-DF2": 2.5, "r²SCAN+rVV10": 2.87, "optB88-vdW": 2.43, "RPBE": 3.64, "range": "1.21 eV, 42% of their mean size (0.44 eV without RPBE)", "signs": "agree"}, "desorption": {"about": "Whole, by detailed balance with an ideal gas, assuming that every collision sticks with no barrier, on 15 sites a nm². It may react sooner. The adsorbate's atoms vibrate harmonically on a rigid slab, with imaginary modes and those under 50 cm⁻¹ raised to that, which understates the entropy of what is loosely bound.", "°C": [200, 300, 400], "rev-vdW-DF2_zero_point_change_on_adsorbing_eV": 0.06, "free_energy_of_adsorption_at_10_Pa_eV": {"rev-vdW-DF2": [-0.86, -0.57, -0.29], "r²SCAN+rVV10": [-1.07, -0.78, -0.5], "optB88-vdW": [-0.86, -0.57, -0.29], "RPBE": [-0.02, 0.26, 0.55]}, "log10_rate_constant_per_s": {"rev-vdW-DF2": [-5.1, -1.0, 1.8], "r²SCAN+rVV10": [-7.3, -2.9, 0.2], "optB88-vdW": [-5.1, -1.1, 1.8], "RPBE": [3.8, 6.3, 8.1], "range": [11.1, 9.2, 7.9], "range_without_RPBE": [2.2, 1.9, 1.6]}}, "in_rev-vdW-DF2": {"bonded": "C to 1 Si (×2)", "bonds_to_the_slab_Å": {"C1–Si(s)": [1.96], "C8–Si(s)": [1.96]}, "own_bonds_Å": {"C1–C4": 1.48, "C4–C6": 1.36, "C6–C8": 1.48}, "bader_charge_e": -1.12, "bader_charges_e": {"C1": -0.58, "C4": -0.05, "C6": -0.05, "C8": -0.58}, "work_function_eV": {"clean": 4.58, "with_it": 4.29}, "largest_move_of_a_slab_atom_Å": 0.39, "wavenumbers_cm-1": "92 117 145 231 276 359 465 521 583 701 757 758 907 948 1009 1051 1063 1067 1152 1253 1366 1402 1405 1573 2941 2942 2993 2995 3040 3059", "poses_and_their_eV_above_it_on_the_structures_mesh": [["C to 1 Si (×2)", 0.0], ["C to 1 Si (×2)", 0.02], ["C to 1 Si (×2)", 0.08], ["C to 1 Si (×2)", 0.12], ["C to 1 Si (×4)", 0.44]], "structure_Å": "C1 0.00 0.00 2.05; H2 0.38 1.02 2.21; H3 0.62 -0.70 2.62; C4 -1.44 -0.15 2.37; H5 -1.78 -1.17 2.57; C6 -2.39 0.83 2.38; H7 -3.42 0.50 2.59; C8 -2.23 2.26 2.06; H9 -1.20 2.63 2.21; H10 -2.92 2.90 2.63; Si(s) 0.33 -0.34 0.14; Si(s) -2.55 2.57 0.15"}, "run_times": ["a search for a fragment's poses with the learned potential PET-MAD (94 atoms): 962 s on 16 vCPUs (Intel Xeon).", "relaxations with a learned potential, and not DFT (94 atoms): 31 s on one shared H100.", "rev-vdW-DF2 relaxation of a slab, 6 runs (84 to 94 atoms): 23 to 192 s each on 16 vCPUs (AMD EPYC, Intel Xeon).", "rev-vdW-DF2 single point on a slab, with a search for lower electronic states, 3 runs (84 to 94 atoms): 16 to 494 s each on 16 vCPUs (AMD EPYC, Intel Xeon).", "r²SCAN+rVV10 single point on a slab, with a search for lower electronic states, 2 runs (84 to 94 atoms): 92 to 480 s each on 16 vCPUs (AMD EPYC, Intel Xeon).", "optB88-vdW single point on a slab, with a search for lower electronic states, 2 runs (84 to 94 atoms): 29 to 45 s each on 16 vCPUs (AMD EPYC).", "RPBE single point on a slab, with a search for lower electronic states, 2 runs (84 to 94 atoms): 41 to 82 s each on 16 vCPUs (AMD EPYC, Intel Xeon).", "rev-vdW-DF2 force constants of an adsorbate by finite differences in the DFT code, 2 runs (94 atoms): 286 to 1,237 s each on 16 vCPUs (AMD EPYC, Intel Xeon)."]}